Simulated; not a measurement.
{"formula": "RbF", "space_group": "Fm-3m", "property": "the electronic and static permittivities, Born charges and optical vibrations at Γ", "method": {"name": "the dielectric response, starting from the crystal as relaxed in BLYP", "program": "our DFT code", "run_in": "BLYP", "as_run": ["Our DFT code calculated the response to a field and the vibrations at Γ by perturbation theory in BLYP, for the relaxed crystal."], "by_quantity": ["birefringence: BLYP, of the electrons alone, at long wavelengths; in size", "refractive index: BLYP, of the electrons alone, at long wavelengths"], "in_general": "Perturbation theory gives the electronic permittivity and, except in most magnets, the Born charges. Where it can't take the ground state's functional, another stands in. Harmonic vibrations give the ions' part. Against measurements, r²SCAN's electronic permittivity was typically 5% off (HSE06's 2%), at worst 31% high or 66% low, and the top frequency 3%. Across 120 crystals, r²SCAN's static permittivity was typically 4% off below 20, and 21% above. Our DFT code gives the electrons' response and force constants. A repeat uses VASP. Our own scripts take slopes where runs give only forces or Berry phases, impose symmetry and sum rules, find the modes, and apply Gonze and Lee's formulas."}, "notes": ["Our DFT code calculated the response to a field and the vibrations at Γ by perturbation theory in BLYP, for the relaxed crystal."], "values": {"electronic_permittivity": 2.02, "static_permittivity": 7.5, "refractive_index": 1.422, "birefringence": 0, "lowest_optical_vibration_at_Γ_in_cm⁻¹": 128, "highest_vibration_at_Γ_without_the_longitudinal_shift_in_cm⁻¹": 128, "highest_vibration_at_Γ_with_the_longitudinal_shift_in_cm⁻¹": 247}, "structure": {"cell": {"a": 5.805}, "sites": [["Rb", "4a", 0, 0, 0], ["F", "4b", 0.5, 0.5, 0.5]], "relaxed_in": "BLYP", "starting_structure": "a measured one from the Crystallography Open Database"}, "notes_on_the_results": {"notes": ["Electronic permittivity ε∞, with the ions held: 2.02. Well below the gap and above the vibrations, the mean gives a refractive index of 1.422.", "Born charges in e, as means over directions: Rb +1.18, F −1.18.", "Static permittivity, with the ions free and the cell held: 7.53. The ions' part comes from the vibration at 128 cm⁻¹, whose kinetic energy is 82% F and 18% Rb.", "Optical vibrations at Γ, without the longitudinal shift, in cm⁻¹: 128* (×3). Those marked * are infrared-active. With the field that a long polar wave brings, the highest frequency in any direction is 247 cm⁻¹."]}, "run_times": {"this_calculation": ["Our DFT code, BLYP DFPT Γ-point phonons, permittivity and Born charges with their ground state (2 atoms, 6×6×6 k-mesh): 2 s on 4 vCPUs (Intel Xeon)."]}}